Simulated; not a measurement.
{"formula": "ScNbO4", "space_group": "C2/m", "property": "large polarons", "method": {"name": "r²SCAN, by Fröhlich's model and Feynman's solution of it, from the band masses, the Born charges and the vibrations at Γ", "program": "dft", "known_error": "In our tests on six simple semiconductors and halides, the electrons' coupling lay within 20% of the value that follows from measurements in five (listed by Devreese, arXiv:cond-mat/0004497) and was half of it in CuCl (whose measured phonon we took from memory), and holes, edges of d or f bands and compounds of Pb, Bi or Po weren't tested."}, "notes": ["Masses are in electron masses, at the polar phonons' energy from each band edge, and α is the Fröhlich coupling. The model leaves out short-range forces, which can trap a carrier whatever its α.", "Here k is in the reciprocal vectors of the cell that is given.", "The remaining notes are on the crystal's structure and ground state.", "In a wide-gap oxide of Ti, V, Nb, Ta, Mo or W, the gap in r²SCAN is typically 0 to 15% below the measured edge of absorption, by our tests."], "caution": "Some of these results are doubtful; see the notes after them.", "structure": {"cell": {"a": 12.87, "b": 3.901, "c": 6.855, "beta": 107.11}, "sites": [["Sc", "4i", 0.1982, 0, 0.3022], ["Nb", "4i", 0.1015, 0, 0.7195], ["O", "4i", 0.0517, 0, 0.3658], ["O", "4i", 0.1358, 0, 0.9945], ["O", "4i", 0.25, 0, 0.6445], ["O", "4i", 0.3698, 0, 0.3013]], "relaxed_in": "r²SCAN", "starting_structure": "a calculated one from the Open Quantum Materials Database"}, "values": {"electron_frohlich_coupling": 2.57, "electron_polaron_binding_meV": 219, "electron_polaron_mass_m_e": 1.9, "hole_frohlich_coupling": 7.98, "hole_polaron_binding_meV": null, "hole_polaron_mass_m_e": null, "mean_longitudinal_polar_phonon_meV": 82}, "ground_state": {"method": "r²SCAN", "program": "dft", "energy_above_hull_meV_per_atom": 21, "magnetic_order": "none"}, "notes_on_the_results": {"notes": ["ε∞ is 4.29 and ε₀ is 21.5, and 1/ε∞ − 1/ε₀, as a mean over directions, is 0.184. The longitudinal polar modes that screen most lie between 43 and 120 meV.", "Electrons, at the zone-boundary point k = (0, 0, 0.5): the conductivity mass is 1.1, and α uses ⟨√m⟩² = 1.1. Summed over the polar modes, α is 2.57, and with a mean phonon of 82 meV the length √(ħ/2mω) is 6.4 Å. The polaron is bound by 219 meV, and its mass is 1.9. With the band's anisotropy, the coupling is taken to add to the polaron's mass as α = 2.84 would in a round band. By direction and band, the masses run from about 0.65 to 2.3 or more, so one mass stands for them only roughly.", "Holes, at a point near k = (0.07, 0.45, 0.22): the conductivity mass is 6.8, and α uses ⟨√m⟩² = 11. Summed over the polar modes, α is 7.98, and with a mean phonon of 82 meV the length √(ħ/2mω) is 2.0 Å. The polaron is bound by 794 meV, and its mass is 650. With the band's anisotropy, the coupling is taken to add to the polaron's mass as α = 9.72 would in a round band. By direction and band, the masses run from about 4.0 to 33 or more, so one mass stands for them only roughly. The polaron's binding and mass count as no value, since so strongly coupled a carrier may well trap itself and hop, which a large polaron's model doesn't describe.", "The remaining notes are on the crystal's structure and ground state.", "The crystal lies 21 meV per atom above another structure of this formula, one from the Materials Project in space group P2/c."]}, "run_times": {"this_property": ["r²SCAN DFPT Γ-point phonons, permittivity and Born charges with their ground state (12 atoms, 72 k-points, further k-points of its own for the field's response): 30 s on 16 vCPUs (AMD EPYC).", "r²SCAN single point with band energies, 2 runs (12 atoms, 72 k-points): 8 s (bands at 105 k-points) and 11 s (bands at 393 k-points) on 16 vCPUs (AMD EPYC).", "r²SCAN single point with band energies (12 atoms, 72 k-points, bands at 1 k-point): 5 s on 4 vCPUs (AMD EPYC).", "Together these used 13 vCPU-minutes."]}}